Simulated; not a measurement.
{"formula": "BiMn2O5", "space_group": "Pbam", "property": "the electronic and static permittivities, Born charges and optical vibrations at Γ", "method": {"name": "the dielectric response, starting from the crystal as relaxed in r²SCAN+D4", "program": "our DFT code", "run_in": "r²SCAN+D4, with HSE06's ε∞", "by_quantity": ["birefringence: HSE06, on the structure from r²SCAN+D4, of the electrons alone, at long wavelengths; in size", "electronic permittivity: HSE06, on the structure from r²SCAN+D4", "refractive index: HSE06, on the structure from r²SCAN+D4, of the electrons alone, at long wavelengths"], "in_general": "Perturbation theory gives the electronic permittivity and, except in most magnets, the Born charges. Where it can't take the ground state's functional, another stands in. Harmonic vibrations give the ions' part. Against measurements, r²SCAN's electronic permittivity was typically 5% off (HSE06's 2%), at worst 31% high or 66% low, and the top frequency 3%. Across 120 crystals, r²SCAN's static permittivity was typically 4% off below 20, and 21% above. Our DFT code gives the electrons' response and force constants. A repeat uses VASP. Our own scripts take slopes where runs give only forces or Berry phases, impose symmetry and sum rules, find the modes, and apply Gonze and Lee's formulas."}, "values": {"electronic_permittivity": "6.35 (in HSE06, on the structure from r²SCAN+D4)", "static_permittivity": 25.5, "refractive_index": "2.521 (in HSE06, on the structure from r²SCAN+D4)", "birefringence": "0.26 (in HSE06, on the structure from r²SCAN+D4)", "lowest_optical_vibration_at_Γ_in_cm⁻¹": "72 (in r²SCAN+D4)", "highest_vibration_at_Γ_without_the_longitudinal_shift_in_cm⁻¹": "682 (in r²SCAN+D4)", "highest_vibration_at_Γ_with_the_longitudinal_shift_in_cm⁻¹": 719}, "structure": {"cell": {"a": 7.499, "b": 8.536, "c": 5.723}, "sites": [["Bi", "4g", 0.1557, 0.3333, 0], ["Mn", "4e", 0, 0, 0.2601], ["Mn", "4h", 0.0944, 0.6491, 0.5], ["O", "4f", 0, 0.5, 0.2852], ["O", "4g", 0.1548, 0.0546, 0], ["O", "4h", 0.1456, 0.0727, 0.5], ["O", "8i", 0.1114, 0.7998, 0.2543]], "relaxed_in": "r²SCAN+D4", "starting_structure": "a measured one from the Crystallography Open Database"}, "notes_on_the_results": {"notes": ["Our DFT code calculated the vibrations at Γ and the Born charges in r²SCAN+D4, from the forces and the Berry phases with atoms moved, for the relaxed crystal, in its magnetic order and averaged over that order's domains. Perturbation theory here doesn't take that functional with spin, so the electronic permittivity is HSE06's, on the same structure. The field's k-mesh was a little too coarse. So the response is corrected by half of the change that PBEsol+U shows from that mesh to a converged one, since HSE06's electronic permittivity changed by about that share in our tests. Uncorrected, its mean is 6.25. In our tests HSE06's electronic permittivity was 5% below the measured one in MnO, and 7 to 25% below PBEsol+U's in four oxides.", "Electronic permittivity ε∞, with the ions held: 5.53 along a, 6.72 along b and 6.82 along c, with a mean of 6.35. Well below the gap and above the vibrations, the mean gives a refractive index of 2.521, and the birefringence is 0.260.", "Born charges in e, as means over directions, with their range over an element's sites: Bi +5.10, Mn +3.48 to +4.38, O −2.77 to −2.24.", "Static permittivity, with the ions free and the cell held: 25.1 along a, 30.2 along b and 21.2 along c, with a mean of 25.5. Of the 19.2 that the ions add to the mean, 3.32 comes from the vibration at 102 cm⁻¹ (kinetic energy 49% Bi, 31% Mn and 21% O), 2.59 from that at 81 cm⁻¹ (75% Bi and 17% Mn) and 2.20 from that at 404 cm⁻¹ (72% O and 28% Mn). The lowest vibration that adds 0.1 or more is at 72 cm⁻¹ (66% Bi, 17% O and 17% Mn), and adds 1.25. The polar vibrations' mean frequency, weighted by what each adds and taken over inverse squares, is 126 cm⁻¹.", "Optical vibrations at Γ, without the longitudinal shift, run from 72 to 682 cm⁻¹, and number 93. The lowest one's kinetic energy is 66% Bi, 17% O and 17% Mn, and the highest one's 94% O. With the field that a long polar wave brings, the highest frequency in any direction is 719 cm⁻¹, and that vibration's kinetic energy is 75% O and 24% Mn.", "For comparison, the crystal was relaxed again and calculated wholly in PBEsol, with a U of 3.9 eV on Mn, without dispersion forces. Its volume there is 1.5% larger. That gives a mean electronic permittivity of 7.78 and a static one of 25.0, with the lowest vibration at 67 cm⁻¹."], "on_the_method": {"caveats": ["Our DFT code calculated the vibrations at Γ and the Born charges in r²SCAN+D4, from the forces and the Berry phases with atoms moved, for the relaxed crystal, in its magnetic order and averaged over that order's domains. Perturbation theory here doesn't take that functional with spin, so the electronic permittivity is HSE06's, on the same structure. The field's k-mesh was a little too coarse. So the response is corrected by half of the change that PBEsol+U shows from that mesh to a converged one, since HSE06's electronic permittivity changed by about that share in our tests. Uncorrected, its mean is 6.25. In our tests HSE06's electronic permittivity was 5% below the measured one in MnO, and 7 to 25% below PBEsol+U's in four oxides."]}}, "run_times": {"this_calculation": ["Our DFT code, r²SCAN+D4 finite-difference Γ-point phonons with their ground state (64 atoms, 24 k-points, spin-polarised): 2.7 h on 16 vCPUs (AMD EPYC).", "Our DFT code, r²SCAN+D4 single point with Berry-phase polarisation, 57 runs (64 atoms, 36 k-points, spin-polarised): 7.2 to 34 min each on 16 vCPUs, summing to 13 h.", "Our DFT code, HSE06 single point (64 atoms, 8 k-points, spin-polarised): 3.5 min on 16 vCPUs (AMD EPYC).", "Our DFT code, HSE06 DFPT permittivity and Born charges with their ground state (64 atoms, 8 k-points, spin-polarised): 2.7 h on 32 vCPUs (Intel Xeon).", "Our DFT code, PBEsol+U single point, 4 runs (64 atoms, spin-polarised): from 30 s (16 k-points) to 53 s (75 k-points) on 16 vCPUs, summing to 2.9 min.", "Our DFT code, PBEsol+U search for the lowest filling of the orbitals (64 atoms, 4 k-points, spin-polarised, light settings): 87 s on 4 vCPUs (AMD EPYC).", "Our DFT code, PBEsol+U single point with band energies, 6 runs (64 atoms, 75 k-points, spin-polarised): from 3.3 min (bands at 59 k-points) to 6.2 min (bands at 51 k-points) on 16 vCPUs, summing to 30 min.", "Our DFT code, PBEsol+U DFPT permittivity and Born charges with their ground state (64 atoms, 8 k-points, spin-polarised): 14 min on 16 vCPUs (AMD EPYC).", "Our DFT code, PBEsol+U DFPT permittivity and Born charges with their ground state (64 atoms, 24 k-points, 192-point k-mesh for the field's response in a reduced basis, spin-polarised): 17 min on 32 vCPUs (AMD EPYC).", "Our DFT code, PBEsol+U relaxation (64 atoms, 16 k-points, spin-polarised, 8 steps): 41 s on 16 vCPUs (AMD EPYC).", "Our DFT code, PBEsol+U DFPT Γ-point phonons, permittivity and Born charges with their ground state (64 atoms, 24 k-points, 192-point k-mesh for the field's response in a reduced basis, spin-polarised): 4.0 h on 32 vCPUs (AMD EPYC).", "Together these used 490 vCPU-hours."]}}